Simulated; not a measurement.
{"formula": "Ti2CoNi", "space_group": "Amm2", "property": "Bader charges", "method": {"name": "r²SCAN, with Bader's analysis of the density", "program": "our DFT code", "known_error": "In our tests on over 100 crystals, our DFT code's and VASP's mean charges of an element differed by 0.01 e in the median, and by about 0.3 e at most, in perchlorates, where our DFT code's match a calculation with all the electrons."}, "notes": ["A Bader charge is not an oxidation state: in a salt it's usually smaller, and in an alloy it also counts how the atoms share the space.", "Our own script averages the atoms' charges, and gives any maximum of the density on a bond between two like atoms of a non-metal or metalloid to those atoms.", "Electrons between the atoms, as in an electride, count as an atom's unless the density has a maximum there.", "The remaining notes are on the crystal's structure and ground state.", "r²SCAN puts the magnetic metals Cr, Fe and Co too low in energy beside many of their compounds, so one that has been made can seem unstable, most of all where that element is among its competing phases."], "caution": "The crystal's structure or ground state is in some doubt; see the notes after the results.", "structure": {"cell": {"a": 4.011, "b": 2.886, "c": 9.204}, "sites": [["Ti", "2a", 0, 0, 0], ["Ti", "2b", 0.5, 0, 0.2854], ["Co", "2a", 0, 0, 0.7314], ["Ni", "2b", 0.5, 0, 0.5568]], "relaxed_in": "r²SCAN", "starting_structure": "a guess, made by putting other elements into another crystal's structure, and relaxing or resizing it with learned potentials"}, "values": {"mean_charges_e": {"Ti": 1.31, "Co": -1.33, "Ni": -1.3}, "mean_basin_volumes_Å3": {"Ti": 10.1, "Co": 16.7, "Ni": 16.3}}, "ground_state": {"method": "r²SCAN", "program": "our DFT code", "energy_above_hull_meV_per_atom": 85, "magnetic_order": "antiferromagnetic"}, "notes_on_the_results": {"notes": ["The remaining notes are on the crystal's structure and ground state.", "Another structure of this formula, one from the Materials Project in space group P4/mmm, lies 46 meV per atom below the crystal.", "DFT often gives a metal weak moments that the real one lacks, so this one's may not be real."]}, "run_times": {"this_property": ["Our DFT code, r²SCAN single point with Bader charges (8 atoms, 2,160 k-points, spin-polarised): 2.6 min on 16 vCPUs (AMD EPYC)."]}}